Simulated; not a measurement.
{"formula": "InSnBr2Cl", "space_group": "Imm2", "property": "orbital make-up of the electronic states", "method": {"name": "r²SCAN+rVV10, with Löwdin's projections of the states", "program": "our DFT code", "known_error": "In our tests on 61 crystals, our DFT code and VASP agreed within 0.05 eV on a centre and 1 point on a share nine times in ten, but another choice of orbitals often changes a share by 10 to 60% of itself, and typically moves a centre by 0.1 eV, or by 0.3 for an early metal's d and 0.7 for a metal's p."}, "notes": ["Our DFT code projects the states on free atoms' orbitals, made orthogonal by Löwdin's method, and our own script averages over energy, so counts and shares are approximate.", "A shell's centre is the mean energy of the middle 80% of its filled states, over all its element's atoms, and its marks are the means around their 10% and 90% points. Its count includes its share of the bonds, so a formally empty shell has one too.", "Energies are from the valence-band top, and states are counted down to −17 eV. A shell may have gaps between its marks, so its centre is a mean and needn't be a level. Weight in a distant band can pull a mark far out, and the centre too.", "The shares of the highest filled and the lowest empty state are means over any states that are degenerate with them. Those within 0.3 eV can differ, since a flatter band nearby can outweigh that state.", "The rest of the states lies in shells that aren't named, such as most elements' outer s, or in no orbital, as between the atoms.", "These states are calculated without spin–orbit coupling, which would split Br 4p, In 5p and Sn 5p."], "caution": "The crystal's structure or ground state is in some doubt; see the notes after the results.", "structure": {"cell": {"a": 4.346, "b": 9.436, "c": 7.104}, "sites": [["In", "2a", 0, 0, 0], ["Sn", "2a", 0, 0, 0.4136], ["Br", "4d", 0, 0.2923, 0.8294], ["Cl", "2b", 0, 0.5, 0.2903]], "relaxed_in": "r²SCAN+rVV10", "starting_structure": "a calculated one, made by putting other elements into a structure from the Materials Project or the Crystallography Open Database and relaxing it with the learned potential PET-OMat"}, "values": {"filled_shells": {"In 5s": {"electrons_per_atom": 1.4, "centre_eV": -4.08, "lower_mark_eV": -8.4, "upper_mark_eV": -0.8}, "In 5p": {"electrons_per_atom": 1.2, "centre_eV": null, "lower_mark_eV": null, "upper_mark_eV": -1.6}, "Sn 5s": {"electrons_per_atom": 1.9, "centre_eV": -5.82, "lower_mark_eV": -7.5, "upper_mark_eV": -1.3}, "Sn 5p": {"electrons_per_atom": 1.6, "centre_eV": null, "lower_mark_eV": null, "upper_mark_eV": -1.0}, "Br 4p": {"electrons_per_atom": 5.3, "centre_eV": -2.96, "lower_mark_eV": -5.0, "upper_mark_eV": -1.5}, "Cl 3p": {"electrons_per_atom": 5.4, "centre_eV": -3.69, "lower_mark_eV": -5.6, "upper_mark_eV": -2.0}}, "shares_within_0.3_eV_of_the_valence_band_top_percent": {"In 5s": 37, "Br 4p": 26, "Cl 3p": 16, "Sn 5p": 9, "Sn 5s": 6, "In 5p": 3, "the rest": 3}, "shares_within_0.3_eV_of_the_conduction_band_bottom_percent": {"Sn 5p": 40, "In 5p": 19, "In 5s": 16, "Br 4p": 8, "Cl 3p": 2, "Sn 5s": 1, "the rest": 13}, "shares_of_the_highest_filled_state_percent": {"In 5s": 47, "Br 4p": 25, "Cl 3p": 18, "Sn 5s": 5, "Sn 5p": 3, "In 5p": 1, "the rest": 3}, "shares_of_the_lowest_empty_state_percent": {"Sn 5p": 43, "In 5p": 20, "Br 4p": 12, "In 5s": 10, "Sn 5s": 2, "the rest": 14}}, "ground_state": {"method": "r²SCAN+rVV10", "program": "our DFT code", "energy_above_hull_meV_per_atom": 47, "magnetic_order": "none"}, "notes_on_the_results": {"notes": ["Part of In 5p lies far down, among the s bands, which pull its lower mark down to −15.9 eV, and can pull its centre too, which comes out at −6.24 eV, so neither is given as a value.", "Part of Sn 5p lies far down, among the s bands, which pull its lower mark down to −11.2 eV, and can pull its centre too, which comes out at −3.54 eV, so neither is given as a value.", "The remaining notes are on the crystal's structure and ground state.", "The crystal's relaxation began in space group P1 with 5 atoms in the primitive cell, and ended within 0.03 Å of the higher symmetry of space group Imm2.", "At its size, the gap in r²SCAN+rVV10 is typically 20 to 40% too narrow, by our tests, and can be under half the real one."]}, "run_times": {"this_property": ["Our DFT code, r²SCAN+rVV10 single point with density of states (5 atoms, 200 k-points, 1,500-point k-mesh for the density of states): 22 s on 16 vCPUs (AMD EPYC)."]}}